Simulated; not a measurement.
{"formula": "La2SnO5", "space_group": "Pnma", "property": "Seebeck coefficient against doping and temperature", "of": {"carriers": "holes"}, "method": {"name": "Boltzmann equation at a constant relaxation time, on HSE06's bands with spin–orbit coupling, as our own script fitted them to its levels and r²SCAN's", "program": "The DFT code and BoltzTraP2 26.3.1", "known_error": "In our only tests with gaps over 1 eV in r²SCAN, on three oxides and TiCoSb, whose gaps reach 2.2 eV, it fell short of all 14 measured coefficients, typically by a third. Our checks add no k-points between the lines that a note describes, so a value can occasionally be off by several times what they show, above all where many bands cross near an edge, as in a supercell."}, "notes": ["Each mass is that of one parabolic band with as many holes and the same conductivity or Seebeck coefficient.", "The values without an axis are for grains of all orientations side by side.", "While one sign of carrier conducts, the coefficient depends on how the relaxation time changes with energy, and not on its length. The second set of values has scattering in proportion to the density of states, which in doped crystals missed measurements by more, nearly always falling short, and sometimes had the wrong sign.", "Doping only moves the Fermi level in the static crystal's bands, which is crude at 10²¹ per cm³. Phonon drag and polarons are left out, and whether the crystal can be so doped or so heated isn't calculated.", "The remaining notes are on the crystal's structure and ground state.", "The gap in r²SCAN is typically 20 to 30% too narrow, by our tests."], "caution": "Some of these results are doubtful; see the notes after them.", "values": {"net_doping_per_cm3": [1e+18, 1e+19, 1e+20, 1e+21], "seebeck_coefficient_microvolt_per_K": {"300 K": [749, 550, 352, 151], "600 K": [806, 607, 409, 211], "900 K": [844, 646, 448, 250]}, "seebeck_coefficient_with_scattering_by_density_of_states_microvolt_per_K": {"300 K": [723, 525, 326, 127], "600 K": [788, 590, 391, 195], "900 K": [831, 633, 434, 238]}, "seebeck_coefficient_by_axis_microvolt_per_K": {"a": {"300 K": [773, 575, 376, 177], "600 K": [821, 622, 424, 225], "900 K": [850, 652, 453, 254]}, "b": {"300 K": [773, 574, 376, 178], "600 K": [821, 622, 424, 225], "900 K": [872, 674, 475, 279]}, "c": {"300 K": [735, 536, 338, 134], "600 K": [794, 596, 398, null], "900 K": [null, null, null, null]}}, "conductivity_over_relaxation_time_1e18_per_ohm_m_s": {"300 K": [0.0049, 0.048, 0.48, 4.2], "600 K": [0.0029, 0.029, 0.29, 2.6], "900 K": [0.0021, 0.021, 0.21, 1.9]}, "conductivity_over_relaxation_time_by_axis_1e18_per_ohm_m_s": {"a": {"300 K": [0.0029, 0.029, 0.29, 2.8], "600 K": [0.0021, 0.021, 0.2, 1.9], "900 K": [0.0016, 0.016, 0.15, 1.5]}, "b": {"300 K": [0.0023, 0.023, 0.23, 2.2], "600 K": [0.0016, 0.016, 0.16, 1.5], "900 K": [0.0013, 0.013, 0.13, 1.2]}, "c": {"300 K": [0.0093, 0.093, 0.92, 7.7], "600 K": [0.005, 0.05, 0.5, null], "900 K": [null, null, null, null]}}, "fermi_level_below_the_valence_band_top_eV": {"300 K": [-0.18, -0.12, -0.06, 0.01], "600 K": [-0.4, -0.28, -0.16, -0.04], "900 K": [-0.65, -0.47, -0.29, -0.1]}, "conductivity_mass_in_electron_masses": {"300 K": [5.8, 5.8, 5.9, 6.7], "600 K": [9.7, 9.7, 9.8, 11], "900 K": [14, 14, 14, 14]}, "seebeck_mass_in_electron_masses": {"300 K": [7.2, 7.2, 7.1, 6.2], "600 K": [5.6, 5.6, 5.6, 5.3], "900 K": [5.1, 5.1, 5.0, 4.9]}, "highest_power_factor_over_relaxation_time_1e10_W_per_m_K2_s": {"300 K": 10, "600 K": 12, "900 K": 12}, "doping_at_that_power_factor_per_cm3": {"300 K": 6e+20, "600 K": 1e+21, "900 K": 1e+21}, "seebeck_coefficient_at_that_power_factor_microvolt_per_K": {"300 K": 192, "600 K": 211, "900 K": 250}, "gap_of_these_bands_eV": 4.43}, "structure": {"cell": {"a": 7.729, "b": 3.896, "c": 16.436}, "sites": [["La", "4c", 0.1204, 0.25, 0.0824], ["La", "4c", 0.1321, 0.25, 0.7445], ["Sn", "4c", 0.1185, 0.25, 0.4286], ["O", "4c", 0.2828, 0.25, 0.3295], ["O", "4c", 0.3448, 0.25, 0.4959], ["O", "4c", 0.3914, 0.25, 0.6719], ["O", "4c", 0.4137, 0.25, 0.9662], ["O", "4c", 0.4122, 0.25, 0.15]], "relaxed_in": "r²SCAN", "starting_structure": "a calculated one from the Alexandria database"}, "ground_state": {"method": "r²SCAN", "program": "dft", "energy_above_hull_meV_per_atom": 54, "magnetic_order": "none"}, "notes_on_the_results": {"notes": ["The holes are so heavy that they may hop rather than move in bands, which the calculation assumes.", "The bands are r²SCAN's, corrected by a fit to HSE06's own levels at 36 k-points. Near the edges the fit misses a point that is left out of it by about 3 meV, on average.", "The bands have a gap of 4.43 eV, against a gap of 3.49 eV in r²SCAN with spin–orbit coupling. HSE06 places f bands only roughly, so these results would be unreliable if the narrow f bands of La lay near a band edge, which this calculation doesn't tell.", "The sums count the calculated bands' states within 1.2 eV of the band edges, with BoltzTraP2's limit on the Fermi function's argument (fd._FD_XMAX) set to 60. For the second set, our script finds the mean squared velocity at each energy in bins of 0.005 meV, on up to eight randomly shifted k-meshes.", "BoltzTraP2 interpolated the bands from 378 k-points that symmetry leaves distinct, and misses further points near the edges by about 1 meV. The crystal's lattice planes lie up to 16.4 Å apart, so each k-point near a band edge was put on a line of 16 across the zone, at right angles to those planes. As a check, the sums were repeated with lines of half as many, and with a Fourier series that is smoother from one line to the next, each time with other random shifts. That changes the given tables of Seebeck coefficients and conductivities by 5% or less, with a coefficient's size taken as at least 86 μV/K and at most 500. Any that it changes by over 5%, or doesn't give, is null, as is an axis's coefficient wherever its conductivity is. So is any mass or power factor that rests on one, or itself changes by over 10%, or whose best doping isn't settled.", "The highest power factor is sought among the dopings of 10¹⁷ to 10²¹ per cm³ that give the coefficient the carriers' own sign, and leave the Fermi level within 0.5 eV of the gap. At 600 and 900 K it is still rising at one of those limits."]}, "run_times": {"this_property": ["r²SCAN+SOC single point with band energies, 6 runs (32 atoms, 20 k-points): from 23 s (bands at 2 k-points) to 2.1 min (bands at 36 k-points) on 16 vCPUs, summing to 6.8 min.", "Gaussian-process model of a hybrid's correction to the bands, 3 runs: 1 to 2 s each on 4 vCPUs (AMD EPYC), summing to 4 s.", "HSE06+SOC single point with band energies, 5 runs (32 atoms, 15 k-points, bands at 6 k-points, light settings): 4.7 to 11 min each on 8 vCPUs, summing to 42 min.", "r²SCAN+SOC single point with band energies, 5 runs (32 atoms, 20 k-points): from 86 s to 5.7 min (both of those: bands at 57 k-points) on 16 vCPUs (Intel Xeon), summing to 16 min.", "BoltzTraP2, band interpolation and Boltzmann transport, 3 runs (32 atoms, 32 bands): from 16 s (205 irreducible k-points) to 32 s (378 irreducible k-points) on 4 vCPUs (AMD EPYC), summing to 79 s.", "Together these used 12 vCPU-hours."]}}